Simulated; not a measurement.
{"molecule": "SeO2Br2", "what": "The cross section and rate for the ionisation of dibromodioxoselenium by electrons, with its polarisability, in the gas", "formula": "Br2O2Se", "about": "Each species is calculated as one molecule in vacuum, in its lowest form found. Molecules are chosen to fill series, and some have never been made.", "series": ["The ions of MO2Br2, in the gas", "The ions of SeO2X2, in the gas", "The ions of SeOₙBr2, in the gas", "The ions of SeO2Brₙ, in the gas"], "method": {"structure": "The lowest form found of the neutral, a singlet, from starts that the learned potential OrbMol-v2 proposed. It was relaxed in ωB97X-D3(BJ), in PySCF.", "cross_section": "The binary-encounter-Bethe (BEB) model of Kim and Rudd (Phys. Rev. A 50, 3954), a formula with no fitted constant, on the binding and kinetic energies of Hartree–Fock orbitals from PySCF 2.15.1. Those are in def2-TZVP. The level with the largest share (52%) of the orbital that ωB97X-D3(BJ)'s ion lacks is moved to ωB97M-V's vertical ionisation energy, as is any that lies above that, and the others keep Hartree–Fock's energies, which are often too deep. The rates depend strongly on those levels, so they're rougher than the peak. It's the total over all the ions that a collision gives, but leaves out excitation followed by autoionisation. Orbitals of like energies are listed together. Atoms beyond Ne have that basis uncontracted, and SBKJC core potentials, after Huo and Kim (Chem. Phys. Lett. 319, 576). Ionisation from those cores is left out.", "on_G₀W₀'s_levels": "The same sum, on ωB97X-D3(BJ)'s orbitals in that basis, with their binding energies from PySCF's G₀W₀ (density-fitted, by analytic continuation), and with no level moved. Each estimates a band of the photoelectron spectrum, without spin–orbit coupling, though beyond about 20 eV a real band often breaks up into satellites. Levels that DFT puts deeper than 40 eV only keep DFT's energies, and are marked so. A level's make-up is Löwdin's, in the free atoms' orbitals.", "dipole_and_polarisability": "ωB97M-V without its VV10 term, in PySCF, with all electrons in x2c-TZVPPall and diffuse functions. The polarisability is the electronic part alone, from the dipole in small static fields."}, "checks_against_measurements": ["On 13 measured peak cross sections of main-group molecules (etchants, CO2 and halides of Si, Ga, Ge and Sn), BEB on Hartree–Fock's levels is off by a mean of 1.54 Å² (20.6%), and it misses the limits that were set beforehand (20% in values, 50% in their differences, and 85% of those with the right sign). Its mean signed error is -9.8%, and its largest is 3.71 Å². Its differences between related molecules are 38% off, and 10 of the 11 that are clearly not zero have the right sign. On those 13, BEB on G₀W₀'s levels is off by 22.7%, and misses the limits too. On 7 more (alcohols, oxides of nitrogen and C2H2), which are too few to judge, the two are off by 12.5% and 20.6%, or 16.1% and 19.5% with a rough value for SiMe4.", "The rates, and the cross sections away from the peak, aren't checked.", "On 240 measured photoelectron bands up to 20 eV, of 50 small closed-shell molecules with no metal (matched in order), G₀W₀ is off by a mean of 0.24 eV (1.6%) and at most 1.0 eV, which passes the limit of 3% that was set beforehand. On 58 measured first bands of closed shells, many with heavy atoms, G₀W₀ is off by a mean of 0.15 eV (1.3%) and at most 0.5 eV, which passes the limit of 3% that was set beforehand. Radicals' aren't checked.", "On 16 measured polarisabilities (of hydrides, halides, three metallocenes and OsO4), ωB97M-V is off by a mean of 0.31 Å³ (3.6%), which passes the limit of 6% that was set beforehand, as do its trends. It had no case like this one, so this counts as unchecked."], "vertical_ionisation_energy_eV": {"ωB97M-V": 11.63, "PBE0-D3(BJ)": 11.29, "r²SCAN-D4": 10.98, "B2GP-PLYP-D3(BJ)": 11.8, "CCSD(T)": 11.61}, "Hartree–Fock_orbitals_[binding_eV,kinetic_eV,electrons]": [[12.5, 20.0, 2], [12.7, 25.8, 2], [12.9, 28.7, 2], [13.1, 41.2, 2], [13.4, 27.5, 2], [14.2, 41.0, 2], [14.2, 55.3, 2, "moved to the ionisation energy"], [14.6, 52.2, 2], [17.4, 51.8, 2], [18.1, 39.3, 2], [18.2, 29.8, 2], [23.8, 39.0, 2], [29.7, 13.6, 2], [30.7, 19.1, 2], [36.4, 72.8, 2], [38.9, 53.4, 2], [560.6, 794.7, 4]], "BEB_cross_section_Å²": {"12 eV": 0.0232, "15 eV": 1.09, "20 eV": 3.77, "30 eV": 7.71, "50 eV": 11.2, "70 eV": 12.1, "100 eV": 11.9, "200 eV": 9.62, "500 eV": 5.71, "1000 eV": 3.47}, "its_peak": {"eV": 79, "Å²": 12.1}, "BEB_rate_coefficient_for_Maxwellian_electrons_m³_per_s": {"kT = 2 eV": {"value": 1.4e-16, "with_the_methods'_highest_and_lowest_ionisation_energies": [1.3e-16, 1.5e-16]}, "kT = 3 eV": {"value": 1.6e-15, "with_the_methods'_highest_and_lowest_ionisation_energies": [1.5e-15, 1.6e-15]}, "kT = 5 eV": {"value": 1.3e-14, "with_the_methods'_highest_and_lowest_ionisation_energies": [1.3e-14, 1.3e-14]}, "kT = 10 eV": {"value": 7.5e-14, "with_the_methods'_highest_and_lowest_ionisation_energies": [7.5e-14, 7.7e-14]}}, "on_G₀W₀'s_levels": {"G₀W₀_levels_[binding_eV,kinetic_eV,electrons,make-up]": [[11.7, 24.2, 2, "91% Br 4p"], [11.7, 35.0, 2, "67% Br 4p, 32% O 2p"], [11.7, 45.6, 2, "55% O 2p, 45% Br 4p"], [12.1, 40.0, 2, "52% Br 4p, 45% O 2p"], [12.4, 39.4, 2, "52% Br 4p, 45% O 2p"], [12.8, 31.8, 2, "64% Br 4p, 34% O 2p"], [12.8, 42.8, 4, "58% O 2p, 39% Br 4p"], [15.7, 54.5, 2, "63% O 2p"], [16.3, 40.0, 2, "43% O 2p, 26% Se 4p"], [16.6, 26.1, 2, "39% Se 4p, 28% Br 4p"], [21.1, 41.3, 2, "25% O 2s, 24% Se 4s"], [25.6, 13.8, 2, "89% Br 4s"], [26.3, 21.3, 2, "70% Br 4s"], [30.6, 73.2, 2, "73% O 2s, 22% Se 4p"], [33.2, 48.1, 2, "50% O 2s, 35% Se 4s"], [524.1, 793.9, 4, "100% O 1s", "DFT's"]], "BEB_cross_section_Å²": {"12 eV": 0.0774, "15 eV": 1.72, "20 eV": 4.82, "30 eV": 9.19, "50 eV": 12.9, "70 eV": 13.8, "100 eV": 13.5, "200 eV": 10.8, "500 eV": 6.34, "1000 eV": 3.84}, "its_peak": {"eV": 76, "Å²": 13.8}, "BEB_rate_coefficient_for_Maxwellian_electrons_m³_per_s": {"kT = 2 eV": 2.1e-16, "kT = 3 eV": 2.2e-15, "kT = 5 eV": 1.6e-14, "kT = 10 eV": 9.1e-14}, "agreement": "Its first level, at 11.69 eV, is within 1% of ωB97M-V's vertical ionisation energy without its spin–orbit shift. Its peak is 14% above that on Hartree–Fock's levels, and its rate at kT = 3 eV is 41% above theirs."}, "in_ωB97M-V": {"dipole_moment_D": 2.82, "mean_polarisability_Å³": 12.3}, "atoms_in_ωB97X-D3(BJ)_Å": "Se 0.000 0.000 0.000; O -1.044 -0.152 -1.183; O -0.363 0.757 1.345; Br 1.913 0.939 -0.853; Br 0.771 -2.092 0.545", "run_times": ["ωB97X-D3(BJ) relaxations of a neutral species, with its vibrations, and its single points in four functionals and with spin–orbit coupling, and its ions at that structure, its Hartree–Fock orbitals and its dipole in small fields, in PySCF (5 atoms): 1,129 s on 4 vCPUs (AMD EPYC).", "ωB97X-D3(BJ) single points of a neutral and its cation, with the neutral's Hartree–Fock orbitals and G0W0 levels, in PySCF (5 atoms): 215 s on 4 vCPUs (AMD EPYC)."]}